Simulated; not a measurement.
{"formula": "Ba4AsP2", "space_group": "I-42d", "property": "electric field gradients and quadrupole couplings", "method": {"name": "r²SCAN+rVV10", "program": "dft", "known_error": "In our tests on 74 crystals, none a known magnet or with a U, 83 quadrupole couplings lay typically 10% from the measured ones, but small ones can be far off, and in four salts with nearly degenerate d orbitals Fe's Mössbauer splittings were mostly 1.6 to 3 times too large."}, "notes": ["The gradients are for atoms at rest. Vzz is the tensor's principal value of largest size. A coupling is the size of eQVzz/h, for the isotope's tabulated quadrupole moment Q (Stone, IAEA, INDC(NDS)-0833, 2021).", "The gradients are those of the magnetic state, whose order, uneven filling of the orbitals or slight distortion can give a site a gradient or an asymmetry that the structure's symmetry forbids. Where it makes a site's atoms differ, the largest is given. An NQR line leaves out the hyperfine field of that order, which would split it."], "caution": "Some of these results are doubtful; see the notes after them.", "values": {"sites": {"Ba": {"Vzz_1e21_V_per_m2": -7.01, "asymmetry": 0.16, "isotope": "137Ba", "quadrupole_coupling_size_MHz": 40.0, "highest_NQR_line_MHz": 20.1}, "As": {"Vzz_1e21_V_per_m2": 0.89, "asymmetry": 0.0, "Vzz_axis": "along c", "isotope": "75As", "quadrupole_coupling_size_MHz": 6.67, "highest_NQR_line_MHz": 3.34}, "P": {"Vzz_1e21_V_per_m2": -0.83, "asymmetry": 0.52}}}, "structure": {"cell": {"a": 9.795, "c": 9.764}, "sites": [["Ba", "16e", 0.0715, 0.1776, 0.307], ["As", "4a", 0, 0, 0], ["P", "8d", 0.3744, 0.25, 0.125]], "relaxed_in": "r²SCAN+rVV10", "starting_structure": "a calculated one from the Alexandria database"}, "ground_state": {"method": "r²SCAN+rVV10", "program": "dft", "energy_above_hull_meV_per_atom": 62, "magnetic_order": "ferromagnetic", "kind_of_order_is_decided_in_this_method": false}, "notes_on_the_results": {"notes": ["By Löwdin's projections, As's p orbital along the axis of Vzz holds 1.31 electrons, and the two across it 1.29 each on average. These counts move charge from anions to cations, so they compare only between sites with like neighbours, and to about 0.03 electron. In our tests an imbalance of under 0.2 electron followed the gradient poorly.", "At Ba and P, a coarser mesh of k-points may change the gradient by up to a quarter, or by 0.04 × 10²¹ V/m² where it is small.", "The remaining notes are on the crystal's structure and ground state.", "The magnetic order is undecided, since the lowest states are too close to rank with confidence. DFT often gives a metal weak moments that the real one lacks, so this one's may not be real."]}, "run_times": {"this_property": ["r²SCAN+rVV10 single point with electric field gradients, 2 runs (14 atoms, spin-polarised): 1.8 min (8×8×8 k-mesh) and 1.9 min (192 k-points) on 16 vCPUs (AMD EPYC).", "r²SCAN+rVV10 single point (14 atoms, 192 k-points, spin-polarised): 94 s on 16 vCPUs (AMD EPYC).", "Together these used 84 vCPU-minutes."]}}